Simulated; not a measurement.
{"formula": "LaGaO3", "space_group": "P4/mbm", "property": "relaxed structure and formation energy", "method": {"name": "r²SCAN", "program": "dft", "known_error": "On oxides and halides in our tests, it missed measured formation enthalpies by 0.07 eV per atom and volumes by 1% on average. Its competing phases and elements may have used any of our builds. Put on one zero, their energies agreed within 0.13 meV per atom in nine of ten, but about one magnetic run in fifty ended in another state."}, "notes": ["The hull is built from a list of measured and predicted phases of these elements, in the same method. Most of those were relaxed by a learned potential and then loosely by DFT, which in a few left the potential's cell as it was.", "A label such as O1 counts that element's sites, in the structure's order.", "The formation energy is relative to double hcp La, α-Ga and O₂ molecules.", "The gap in r²SCAN is typically 20 to 30% too narrow, by our tests."], "values": {"formation_energy_eV_per_atom": -2.942, "energy_above_hull_meV_per_atom": 23, "cohesive_energy_eV_per_atom": 6.0, "band_gap_eV": 3.86, "gap_is_direct": false, "least_direct_gap_eV": 4.12, "density_g_per_cm3": 7.25, "volume_Å3_per_atom": 11.75, "magnetic_order": "none", "dimensions_of_bonding": 3, "is_polar": false, "nearest_neighbours_Å": {"Ga–O": 1.96, "La–O": 2.53}, "neighbours": {"La": "12 O (4 at 2.53, 4 at 2.73 and 4 at 3.00 Å) [distorted LaO₁₂ cuboctahedron]", "Ga": "6 O (4 at 1.96 and 2 at 1.97 Å) [GaO₆ octahedron]", "O1": "2 Ga at 1.97 Å (180° apart) and 4 La at 2.73 Å", "O2": "2 Ga at 1.96 Å (160° apart) and 4 La (2 at 2.53 and 2 at 3.00 Å)"}, "shortest_distances_of_other_pairs_Å": {"La–Ga": 3.37, "La–La": 3.86, "Ga–Ga": 3.86}, "lowest_mixture_of_other_formulas": [{"formula": "La3Ga5O12", "space_group": "Ia-3d", "share_of_atoms": 0.571, "formation_energy_eV_per_atom": -2.747, "structure_is_from": "the Materials Project"}, {"formula": "La4Ga2O9", "space_group": "P2_1/c", "share_of_atoms": 0.429, "formation_energy_eV_per_atom": -3.22, "structure_is_from": "the Materials Project"}], "energy_above_that_mixture_meV_per_atom": 7}, "measured": ["Measured on LaGaO3 (Pnma): band gap 4.4 eV.", "Measured on LaGaO3 (orthorhombic perovskite, Pnma): band gap 4.4 eV.", "Measured on LaGaO3 (perovskite, Pnma): density 7.208 g/cm³ (from unit-cell volume).", "Measured on LaGaO3 (Pnma): volume 11.74 Å³/atom (diffraction).", "Measured on LaGaO3 (Pnma): volume 11.78 Å³/atom (diffraction)."], "structure": {"cell": {"a": 5.464, "c": 3.935}, "sites": [["La", "2c", 0, 0.5, 0.5], ["Ga", "2a", 0, 0, 0], ["O", "2b", 0, 0, 0.5], ["O", "4g", 0.2061, 0.7061, 0]], "relaxed_in": "r²SCAN", "before_relaxation": {"source": "a calculated one from the Alexandria database", "space_group": "Pmc2_1", "cell": {"a": 3.732, "b": 6.028, "c": 5.829}, "sites": [["La", "2a", 0, 0.1734, 0], ["Ga", "2b", 0.5, 0.3097, 0.4752], ["O", "2a", 0, 0.2356, 0.4176], ["O", "2b", 0.5, 0.0785, 0.7145], ["O", "2b", 0.5, 0.415, 0.1304]]}}, "notes_on_the_results": {"notes": ["DFT reaches this structure both by itself and after a learned potential has taken the relaxation's first steps. No distortion of lower symmetry was looked for, except any that an order of spins or orbitals brings, so the crystal may be unstable against one.", "The crystal's relaxation began in space group Pmc2_1 with 10 atoms in the primitive cell, and ended within 0.03 Å of the higher symmetry of space group P4/mbm.", "Through its 12 O, La shares faces with 6 La and 8 Ga, and corners with 12 La. Through its 6 O, Ga shares faces with 8 La, and corners with 6 Ga (Ga–O–Ga 160 to 180°).", "The crystal lies 23 meV per atom above another structure of this formula, a measured one (COD 1526869) in space group Pnma. That structure has a formation energy of −2.966 eV per atom and 11.8 Å³ per atom, and is listed with 20 atoms in its primitive cell. On its own mesh of k-points, that structure's gap is 4.5 eV in r²SCAN.", "No moments survive from a start with parallel spins.", "The band gap is indirect, from Z to Γ. The least direct gap lies at Γ."]}, "run_times": {"relaxation_and_ground_state": ["The learned potential PET-MAD, first guess at the structure, which DFT may not use (10 atoms): 12 s on 4 vCPUs (Intel Xeon).", "r²SCAN single point, 2 runs (10 atoms, 72 k-points, spin-polarised): 11 to 12 s each on 4 vCPUs (AMD EPYC).", "r²SCAN relaxation, 4 runs (10 atoms): from 8 s (48 k-points, 2 steps) to 14 s (48 k-points, 7 steps) on 4 vCPUs (AMD EPYC), summing to 49 s.", "r²SCAN relaxation (10 atoms, 300 k-points, 2 steps): 8 s on 16 vCPUs (AMD EPYC).", "r²SCAN single point with band energies, 2 runs (10 atoms, 72 k-points): 7 s (bands at 8 k-points) and 15 s (bands at 91 k-points) on 4 vCPUs (AMD EPYC).", "Together these used 9.2 vCPU-minutes."]}}